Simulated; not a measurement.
{"material": "amorphous Ta₄₃Zr₃₈Ti₁₉ oxide", "nominal_atomic_percent": {"O": 68.9, "Ta": 13.37, "Ti": 5.91, "Zr": 11.82}, "how_its_cells_were_made": "The learned potential PET-MAD-S 1.6 cooled 6 melts of about 102 atoms (starting temperature 4200 to 4400 K) at 91 to 97 K/ps, with its pressure corrected to DFT's, to 45% of their starting temperature, and then to 300 K in a few ps. VASP, in r²SCAN+rVV10 without spin, then relaxed each glass's atoms and volume at 0 K. Springs kept the hot anions from pairing. So fast a quench leaves more disorder than a real glass has, and the composition may really crystallise or unmix.", "cell": "Number 5 of 6. One cell's values scatter about the glass's.", "atoms_in_the_cell": {"O": 71, "Ta": 14, "Ti": 6, "Zr": 12}, "structure": {"method": "A learned potential's quench, last relaxed in r²SCAN+rVV10 by our DFT code.", "cubic_cell_side_angstrom": 10.883, "positions_angstrom": {"O": [[3.98, 7.4, 8.48], [6.7, 0.21, 3.14], [8.08, 2.08, 4.02], [8.51, 8.2, 0.74], [7.47, 5.88, 7.34], [5.31, 2.39, 10.68], [10.83, 0.75, 9.36], [5.6, 10.53, 10.34], [5.88, 2.84, 2.53], [1.97, 7.49, 10.54], [0.21, 2.73, 5.23], [3.77, 4.78, 7.89], [8.77, 5.27, 2.4], [9.47, 8.87, 6.76], [5.12, 9.84, 7.6], [1.87, 5.42, 1.43], [6.59, 8.32, 9.36], [2.66, 4.13, 4.09], [7.2, 3.69, 8.89], [8.93, 9.45, 9.29], [7.06, 4.34, 0.87], [8.66, 2.19, 1.71], [1.47, 1.88, 3.03], [1.95, 10.65, 4.0], [6.92, 4.43, 4.21], [8.89, 0.72, 6.12], [6.19, 8.94, 2.27], [8.54, 3.28, 6.54], [10.22, 0.3, 3.64], [0.73, 2.85, 0.76], [4.36, 9.58, 4.11], [1.16, 9.1, 2.15], [4.64, 1.9, 8.38], [2.42, 3.14, 6.57], [6.79, 1.23, 7.55], [8.71, 6.35, 4.84], [4.3, 0.37, 1.74], [10.62, 3.19, 7.99], [1.66, 6.24, 7.73], [2.44, 7.35, 5.61], [9.91, 4.19, 10.12], [8.17, 1.39, 9.8], [4.86, 5.18, 2.47], [3.02, 0.52, 6.71], [6.94, 8.14, 6.23], [8.48, 9.57, 4.19], [10.41, 6.68, 0.78], [0.47, 5.68, 5.58], [0.45, 7.04, 3.28], [9.94, 6.61, 7.73], [0.04, 4.19, 3.13], [7.84, 10.59, 0.92], [2.01, 0.4, 0.73], [10.18, 0.09, 1.2], [5.62, 2.84, 5.81], [6.03, 0.26, 5.42], [0.47, 8.81, 5.19], [6.6, 6.85, 0.89], [2.26, 1.75, 9.3], [4.38, 5.28, 10.62], [3.17, 10.16, 9.41], [0.47, 0.51, 6.43], [4.71, 8.32, 0.27], [3.02, 7.49, 2.54], [4.65, 5.34, 5.43], [1.9, 4.15, 9.47], [8.36, 6.23, 9.66], [3.92, 1.77, 4.26], [3.42, 3.15, 1.45], [1.1, 8.94, 7.92], [5.89, 7.26, 4.02]], "Ta": [[9.3, 0.03, 10.27], [8.46, 6.29, 0.64], [0.99, 0.14, 2.2], [6.74, 9.0, 0.47], [9.88, 10.08, 5.39], [1.65, 3.67, 2.2], [0.52, 7.52, 6.85], [5.06, 4.01, 0.87], [7.69, 3.62, 2.59], [8.53, 0.54, 2.62], [1.21, 7.21, 1.34], [7.27, 2.02, 5.82], [4.68, 8.9, 9.26], [10.3, 5.73, 4.03]], "Ti": [[3.16, 3.09, 8.21], [0.44, 3.08, 9.85], [4.93, 0.56, 6.94], [4.83, 0.4, 3.38], [10.19, 2.15, 6.56], [6.56, 2.12, 9.2]], "Zr": [[2.71, 5.31, 6.05], [2.84, 6.02, 9.43], [1.61, 0.0, 8.23], [4.98, 7.2, 2.14], [3.85, 0.82, 10.72], [6.47, 9.17, 4.5], [4.72, 3.75, 4.09], [8.1, 7.78, 7.98], [1.97, 1.63, 5.06], [6.76, 6.07, 5.47], [2.33, 8.64, 4.06], [8.95, 4.65, 8.34]]}}, "density": {"method": "The volume that VASP's r²SCAN+rVV10 gave after the learned potential's quench.", "known_error": "It was 4% from the measured density (root mean square) in 45 oxide glasses and dense films.", "g_per_cm3": 6.51}, "thermal_conductivity": {"method": "Calculated by the harmonic theory of Allen and Feldman, in r²SCAN+rVV10 without spin, by our plane-wave PAW DFT code. That relaxed the cell's atoms again at its volume, to 0.003 eV/Å, and found its force constants by perturbation theory, at 500 eV and Γ. They were interpolated to 4×4×4 wavevectors, with the long-ranged forces of the Born charges. A mode's diffusivity sums its couplings to the others by the heat flux, and we gave that sum's delta function a Gaussian's standard deviation of 1.1 meV, which is four spacings of the lower half of the modes. The modes have Bose–Einstein statistics, and the structure is frozen at every temperature. Anharmonicity, the long free paths of sound waves, any electrons' heat and a film's interfaces are left out.", "known_error": "It usually reads low, and it failed its check on films. For about 55 bulk oxide glasses at room temperature, it gave a median 0.8 of the measured value, and 0.65 to 1.1 for eight in ten. About a quarter of those were measured as diffusivities, which we multiplied by our own heat capacities. For 19 oxide and nitride films the median was 0.8 too, but that range was 0.5 to 1.6, and it predicted the changes between one laboratory's films no better than assuming none. In–Zn and In–Ga–Zn oxides read 0.45 to 0.75, and no oxide of Hf or Zr could be checked. Other temperatures are nearly unchecked, and the cold values can be much lower still, as Si₃N₄'s was at 100 K.", "at_300_k_w_per_m_k": 0.911, "along_x_y_and_z_at_300_k_w_per_m_k": [0.965, 0.906, 0.862], "by_temperature_w_per_m_k": {"100 K": 0.439, "150 K": 0.615, "200 K": 0.746, "250 K": 0.841, "300 K": 0.911, "400 K": 1.0, "500 K": 1.05, "600 K": 1.08}}, "dielectric_response": {"method": "Perturbation theory in r²SCAN+rVV10 by our DFT code, on a shifted 2×2×2 mesh, with the ions' part from the harmonic modes at Γ. One soft mode can dominate that part in a cell.", "known_error": "These weren't themselves checked against measurements. In 356 oxide cells both constants were a median 2% above those of a method in VASP, whose static constant erred by about 25% against measured oxides. That one was 1.6 to 1.8 times too high for five of nine films with much La or Zr, and only 0.4 to 0.6 of the four highest measured constants, those of Nb₂O₅, SrTa₂O₆, LaLuO₃ and a bismuth borate.", "electronic_dielectric_constant": 4.76, "static_dielectric_constant": 25.7, "mean_born_charges_e": {"O": -2.57, "Ta": 6.2, "Ti": 4.72, "Zr": 5.61}}, "run_times": ["r²SCAN+rVV10 relaxation, perturbation theory with a field and Allen–Feldman sums in our DFT code (103 atoms): 769 s on 16 vCPUs (AMD EPYC)."]}